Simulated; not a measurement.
{"material": "amorphous Hf₄₈Al₂₅La₁₆Ti₁₁ oxide", "nominal_atomic_percent": {"Al": 8.94, "Hf": 17.17, "La": 5.72, "O": 64.22, "Ti": 3.94}, "how_its_cells_were_made": "The learned potential PET-MAD-S 1.6 cooled 6 melts of about 99 atoms (starting temperature 4100 to 4500 K) at 90 to 99 K/ps, with its pressure corrected to DFT's, to 45% of their starting temperature, and then to 300 K in a few ps. VASP, in r²SCAN+rVV10 without spin, then relaxed each glass's atoms and volume at 0 K. Springs kept the hot anions from pairing. So fast a quench leaves more disorder than a real glass has, and the composition may really crystallise or unmix.", "cell": "Number 6 of 6. One cell's values scatter about the glass's.", "atoms_in_the_cell": {"Al": 10, "Hf": 17, "La": 6, "O": 64, "Ti": 3}, "structure": {"method": "A learned potential's quench, last relaxed in r²SCAN+rVV10 by our DFT code.", "cubic_cell_side_angstrom": 10.991, "positions_angstrom": {"Al": [[3.23, 6.63, 8.21], [10.62, 2.54, 3.48], [4.04, 5.91, 5.41], [0.89, 8.13, 8.0], [7.93, 3.53, 8.06], [1.53, 3.79, 6.13], [3.82, 1.66, 6.26], [7.13, 6.46, 4.28], [5.45, 2.41, 0.78], [10.79, 5.55, 8.33]], "Hf": [[9.6, 4.26, 5.75], [0.56, 0.42, 9.63], [6.96, 8.68, 9.74], [7.86, 7.83, 1.69], [1.75, 8.82, 1.71], [0.35, 3.48, 0.15], [8.27, 1.38, 10.75], [7.32, 9.34, 4.36], [10.34, 7.92, 4.76], [4.82, 6.48, 2.69], [8.76, 10.24, 7.42], [3.24, 9.53, 9.37], [2.87, 6.14, 0.08], [3.06, 2.56, 8.99], [6.17, 0.67, 8.59], [5.54, 4.83, 9.99], [10.3, 7.14, 10.69]], "La": [[1.44, 5.41, 3.27], [5.14, 10.31, 1.81], [6.96, 6.43, 7.26], [2.63, 9.17, 5.29], [7.02, 1.97, 4.75], [8.32, 4.16, 1.83]], "O": [[8.49, 1.32, 1.79], [3.55, 7.54, 9.74], [9.0, 4.97, 7.87], [3.52, 5.01, 9.27], [2.68, 0.57, 9.24], [1.87, 4.62, 0.84], [6.19, 0.91, 0.11], [2.59, 10.35, 2.88], [1.16, 7.37, 0.33], [8.66, 8.35, 10.82], [4.77, 5.76, 0.7], [9.96, 0.29, 10.93], [7.83, 10.62, 9.39], [10.81, 5.21, 10.09], [8.99, 3.09, 3.98], [6.28, 8.69, 0.62], [6.37, 4.32, 8.23], [10.94, 9.53, 1.39], [6.26, 10.95, 3.9], [1.23, 1.49, 0.7], [8.02, 5.38, 5.3], [5.26, 9.87, 9.08], [5.9, 2.85, 2.55], [3.97, 1.58, 1.75], [4.4, 2.94, 10.43], [10.33, 7.33, 8.66], [3.09, 9.7, 0.4], [1.48, 6.39, 8.11], [0.87, 8.07, 3.53], [7.56, 2.12, 8.99], [7.95, 8.51, 7.93], [4.7, 1.78, 7.82], [3.05, 7.19, 1.87], [3.54, 7.19, 4.31], [2.74, 8.51, 7.6], [3.74, 4.67, 2.91], [8.42, 9.71, 2.47], [0.23, 4.33, 7.13], [7.09, 0.23, 6.85], [6.68, 7.85, 5.46], [6.92, 6.06, 2.45], [9.3, 6.34, 1.27], [2.52, 2.64, 6.96], [10.61, 6.0, 4.9], [4.68, 2.57, 5.0], [2.28, 2.42, 3.39], [9.38, 3.06, 10.86], [5.98, 8.3, 3.02], [8.53, 7.59, 3.74], [0.37, 8.57, 6.35], [2.58, 4.92, 5.36], [9.04, 9.68, 5.44], [0.37, 3.31, 4.87], [6.44, 6.7, 9.58], [10.8, 3.69, 2.16], [5.53, 5.62, 4.5], [3.5, 0.06, 5.83], [1.06, 9.45, 9.3], [10.94, 0.85, 3.05], [6.69, 3.65, 0.19], [1.07, 2.58, 9.43], [10.32, 0.3, 8.12], [4.46, 6.35, 7.03], [8.36, 2.82, 6.52]], "Ti": [[4.14, 2.97, 3.26], [9.79, 10.91, 1.88], [2.14, 1.08, 2.2]]}}, "density": {"method": "The volume that VASP's r²SCAN+rVV10 gave after the learned potential's quench.", "known_error": "It was 4% from the measured density (root mean square) in 45 oxide glasses and dense films.", "g_per_cm3": 6.64}, "thermal_conductivity": {"method": "Calculated by the harmonic theory of Allen and Feldman, in r²SCAN+rVV10 without spin, by our plane-wave PAW DFT code. That relaxed the cell's atoms again at its volume, to 0.003 eV/Å, and found its force constants by perturbation theory, at 500 eV and Γ. They were interpolated to 4×4×4 wavevectors, with the long-ranged forces of the Born charges. A mode's diffusivity sums its couplings to the others by the heat flux, and we gave that sum's delta function a Gaussian's standard deviation of 1.2 meV, which is four spacings of the lower half of the modes. The modes have Bose–Einstein statistics, and the structure is frozen at every temperature. Anharmonicity, the long free paths of sound waves, any electrons' heat and a film's interfaces are left out.", "known_error": "It usually reads low, and it failed its check on films. For about 55 bulk oxide glasses at room temperature, it gave a median 0.8 of the measured value, and 0.65 to 1.1 for eight in ten. About a quarter of those were measured as diffusivities, which we multiplied by our own heat capacities. For 19 oxide and nitride films the median was 0.8 too, but that range was 0.5 to 1.6, and it predicted the changes between one laboratory's films no better than assuming none. In–Zn and In–Ga–Zn oxides read 0.45 to 0.75, and no oxide of Hf or Zr could be checked. Other temperatures are nearly unchecked, and the cold values can be much lower still, as Si₃N₄'s was at 100 K.", "at_300_k_w_per_m_k": 0.756, "along_x_y_and_z_at_300_k_w_per_m_k": [0.791, 0.729, 0.749], "by_temperature_w_per_m_k": {"100 K": 0.36, "150 K": 0.503, "200 K": 0.614, "250 K": 0.696, "300 K": 0.756, "400 K": 0.833, "500 K": 0.877, "600 K": 0.903}}, "dielectric_response": {"method": "Perturbation theory in r²SCAN+rVV10 by our DFT code, on a shifted 2×2×2 mesh, with the ions' part from the harmonic modes at Γ. One soft mode can dominate that part in a cell.", "known_error": "These weren't themselves checked against measurements. In 356 oxide cells both constants were a median 2% above those of a method in VASP, whose static constant erred by about 25% against measured oxides. That one was 1.6 to 1.8 times too high for five of nine films with much La or Zr, and only 0.4 to 0.6 of the four highest measured constants, those of Nb₂O₅, SrTa₂O₆, LaLuO₃ and a bismuth borate.", "electronic_dielectric_constant": 3.83, "static_dielectric_constant": 15.7, "mean_born_charges_e": {"Al": 2.86, "Hf": 4.8, "La": 4.19, "O": -2.32, "Ti": 4.28}}, "run_times": ["r²SCAN+rVV10 relaxation, perturbation theory with a field and Allen–Feldman sums in our DFT code (100 atoms): 724 s on 16 vCPUs (AMD EPYC)."]}